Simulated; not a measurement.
{"formula": "C24H16Cl4Cu2FeN8", "space_group": "P-1", "property": "refractive index and optical absorption", "method": {"name": "r²SCAN+rVV10 by independent particles, moved to HSE06's gap, without excitons, local fields, phonons or spin–orbit coupling", "program": "dft"}, "notes": ["Local fields would lower the index and the absorption most for light polarised perpendicular to its chains.", "The onsets share the error of HSE06's gap. In our tests on eight compounds of Cr, Fe, Co or Ni without moments, HSE06's gap was always wider than the measured one, by 0.5 to 2.3 eV, about as much as it lay above plain r²SCAN's.", "Coordinates of k are in the reciprocal axes of the conventional cell.", "The remaining notes are on the crystal's structure and ground state.", "r²SCAN+rVV10 puts Cu's and Ag's filled d levels too high, so such a compound's gap is typically 0.6 to 1.1 eV too narrow, and can close."], "caution": "Some of these results are doubtful; see the notes after them.", "structure": {"cell": {"a": 7.585, "b": 8.183, "c": 10.012, "alpha": 92.59, "beta": 90.1, "gamma": 87.82}, "sites": [["Cu", "2i", 0.4836, 0.2939, 0.8181], ["Fe", "1a", 0, 0, 0], ["C", "2i", 0.023, 0.4548, 0.2158], ["C", "2i", 0.0052, 0.6696, 0.8792], ["C", "2i", 0.0555, 0.1313, 0.2723], ["C", "2i", 0.0744, 0.4152, 0.3437], ["C", "2i", 0.0881, 0.2507, 0.3713], ["C", "2i", 0.2754, 0.1882, 0.853], ["C", "2i", 0.3029, 0.8036, 0.1268], ["C", "2i", 0.407, 0.7305, 0.6123], ["C", "2i", 0.4101, 0.5692, 0.6492], ["C", "2i", 0.466, 0.3566, 0.1479], ["C", "2i", 0.4641, 0.8532, 0.7002], ["C", "2i", 0.4728, 0.1925, 0.1764], ["N", "2i", 0.0136, 0.1709, 0.1472], ["N", "2i", 0.1651, 0.1152, 0.902], ["N", "2i", 0.1866, 0.878, 0.079], ["N", "2i", 0.4749, 0.5258, 0.7676], ["H", "2i", -0.0062, 0.4182, 0.8095], ["H", "2i", 0.0433, 0.6443, 0.9803], ["H", "2i", 0.067, 0.0025, 0.2917], ["H", "2i", 0.1038, 0.5095, 0.4187], ["H", "2i", 0.3607, 0.4726, 0.5834], ["H", "2i", 0.4101, 0.3966, 0.0544], ["H", "2i", 0.4265, 0.1021, 0.1036], ["H", "2i", 0.46, 0.9799, 0.6732], ["Cl", "2i", 0.1516, 0.1938, 0.5294], ["Cl", "2i", 0.3339, 0.7747, 0.4533]], "relaxed_in": "r²SCAN+rVV10", "starting_structure": "a measured one from the Crystallography Open Database"}, "values": {"refractive_index_at_long_wavelengths": 1.89, "electronic_permittivity": 3.58, "refractive_index_at_589_nm": 1.97, "refractive_index_at_589_nm_by_polarisation": {"at 23° from a": 1.76, "at 25° from b": 2.02, "at 30° from c": 2.1}, "birefringence_at_long_wavelengths": 0.308, "birefringence_at_589_nm": 0.339, "abbe_number": 15, "onset_of_direct_absorption_at_1_per_μm_eV": 3.13, "onset_above_band_gap_eV": 0.07, "onset_of_direct_absorption_at_10_per_μm_eV": 3.41, "direct_absorption_at_589_nm_per_μm": 0, "efficiency_of_an_ideal_solar_cell_0.5_μm_thick_by_direct_absorption_percent": 2.8}, "ground_state": {"method": "r²SCAN+rVV10", "program": "dft", "energy_above_hull_meV_per_atom": 336, "magnetic_order": "none"}, "notes_on_the_results": {"notes": ["The shift to HSE06's gap, of 1.30 eV, is probably set by d or f levels. It would then be false for the other transitions, and this spectrum far from the real one.", "Every transition is moved up by 1.30 eV, which makes the least direct gap 3.08 eV, as in HSE06. The band gap in HSE06 is 3.06 eV, and without phonons nothing is absorbed between the two.", "The transition across r²SCAN+rVV10's least direct gap, at the zone-boundary point k = (0, 0, 0.5), is forbidden or nearly so: its Kane energy 2|p|²/m is under 0.01 eV. The first transition at that point whose mean Kane energy is 1 eV or more lies 2.61 eV higher.", "Some polarisation reaches 1 per μm at 3.11 eV, and at 3.38 eV all of them do, a spread of 0.28 eV. The first polarisation lies at 24° from b and the last at 12° from a, 82° apart. In between, the strongest absorption falls back to 1.7 per μm, at 3.22 eV.", "Up to 10 eV, the mean ε₂, smoothed by 0.1 eV, has 7 peaks, of which the lowest in energy and the most prominent are 2.0 at 3.5 eV, 4.0 at 5.8 eV, 6.3 at 6.5 eV and 3.5 at 7.3 eV.", "Sunlight (AM1.5G) offers 1.6 mA/cm² above the band gap of 3.06 eV, of which a film 500 nm thick on a mirror, with no reflection at its front, absorbs 1.1. With only the radiative loss of a perfect absorber with that gap, a film's efficiency would be 2.8%.", "If this gap lies between the filled and the empty d levels of Fe, HSE06 may overstate it, since in pyrite it sets such levels over 1 eV farther apart than GW does (Zhang and Jiang, 2021, Front. Chem. 9, 747972). The onsets would then be too high, and the index too low.", "The remaining notes are on the crystal's structure and ground state.", "Its volume ends 12% smaller and its cell's a ends 8% shorter than in the measured structure from which it began. The calculation leaves out thermal and zero-point expansion.", "An atom of Fe has a shortest bond of 1.89 Å, against 2.14 in the starting structure. So it may have ended in a lower spin state than the real crystal's, and then the structure, moments and gap aren't the real one's."], "on_the_method": {"known_error": "In our test on pyrite, in which so large a shift was set by d levels, this method put the edge of absorption over 1 eV too high."}}, "run_times": {"this_property": ["HSE06 single point with band energies (55 atoms, 20 k-points, bands at 8 k-points): 38 s on 32 vCPUs (AMD EPYC).", "r²SCAN+rVV10 single point with independent-particle optics (55 atoms, 36 k-points, 265 bands, k·p interpolation between the k-points): 62 s on 16 vCPUs (AMD EPYC).", "r²SCAN+rVV10 single point with independent-particle optics (55 atoms, 36 k-points, 1 k-point for the optics, 79 empty bands): 45 s on 16 vCPUs (AMD EPYC).", "Together these used 49 vCPU-minutes."]}}